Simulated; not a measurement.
{"series": "Hyperfine couplings: oxygen vacancies in amorphous Ga–Zn oxide (Ga:Zn = 1:5)", "what_changes": "the site", "about": "These values are gathered from the members' own records, and the series may have further members that aren't given here. A pair of members is compared in the methods that have both. The methods disagree on it if two put it in opposite orders, each by more than any stated margin, and it's otherwise too close to tell if one is within that margin. Signs are counted likewise. A percentage is null where the mean size is within the margin. Agreement between methods doesn't show that they're right.", "quantities": [{"quantity": "the standard deviation of the whole ESR pattern at charge +1, in mT", "methods_and_checks": ["Plane-wave PAW DFT in VASP 6.6.1, with the potentials In_d, Ga_d_GW, Zn, O and H, at 450 eV, in a periodic amorphous cell of about 72 metal atoms, made self-consistent at the one k-point (¼, ¼, ¼). Each run begins with a rough one in PBEsol, which in a charged cell gives a BRMIX warning, as it starts from neutral atoms. Every run is a single point at a structure that r²SCAN relaxed in our DFT code, in a cell that a learned potential had quenched. A defect's structure is a minimum from a search about one site. It needn't be the lowest there, nor its charge the stable one. The cell has one defect for about 100 O, and a uniform background cancels any charge. Its O are matched to the perfect film's by the least movement, which also names any vacant site, and a distance from the defect is from the nearest of that site and its H. r²SCAN and LAK are meta-GGAs, and HSE06 is a screened hybrid. A hyperfine coupling, as ESR or ENDOR sees it, is between the cell's one unpaired electron and a nucleus, with the atoms at rest, scalar relativity and no spin–orbit coupling. It has an isotropic (Fermi contact) part and a dipolar one, and its principal values include both. The core's polarisation is included for O, and left out for the metals. The nuclear g-factors are 5.586 for ¹H, −0.758 for ¹⁷O, 1.231 for ¹¹⁵In, 1.344 for ⁶⁹Ga and 0.350 for ⁶⁷Zn, from PySCF's table. An atom's spin is that within its own sphere, so the atoms' spins add up to less than one, and H's small sphere holds only about 37% of a neutral H atom's. The spread is the share of the atoms over which the spin lies, by the participation ratio of their spins' sizes. The pattern's standard deviation is that in field of all the ESR lines together, resolved splittings included, from the couplings of all the cell's In, Ga and H, taken as those isotopes, over all directions, at a g of 2 and in a much greater field. It isn't one line's width, and where one nucleus gives most of it, ESR may see separate lines. In, Ga and Zn count as bonded to O within 2.65, 2.35 and 2.5 Å, and to H within 2.45, 2.2 and 2.25, and H to O within 1.3. Such a form is almost never the stable one, and many sites have none. Of about 2,100, 99% lay over the mean of the two neighbouring charges in HSE06, and a neutral H atom by 1.7 to 3.2 eV. In eight small radicals in r²SCAN, each element's largest principal values were on average within 3% of those of PySCF with all electrons. In another, whose spin lies in a p orbital of O, r²SCAN's isotropic part there was 50% too large, and HSE06's 4%. At a Zn with spin in its d shell, the core's term that is left out can exceed the isotropic coupling. In six defects' cells in r²SCAN, four k-points moved the largest isotropic coupling by at most 3%, though in three the gap closed, so a larger cell, which wasn't tried, might not hold the electron so. LAK's and HSE06's values are at r²SCAN's structure, and would differ at their own. No second code has repeated a film. Against the largest principal values at ten nuclei, of interstitial Zn in ZnSe, H in CaF₂, muonium in MgO and the radicals ZnH, GaO and InO, HSE06's median miss was 5%, with eight within 30%, which passes our bars of 15% and three quarters. r²SCAN's was 5%, and LAK's 6%. But the only Ga and In among them, in GaO and InO, were 46 and 68% too small in HSE06, 30 and 44% in r²SCAN, and 10 and 12% in LAK. We found no measured coupling of a vacancy, or in a film."], "members": [{"member": "cell 1, site 107", "note": "Its form is shallow in r²SCAN, and may ionise in a larger cell.", "r²SCAN": 2.9, "LAK": 2.4, "HSE06": 2.5}, {"member": "cell 1, site 130", "r²SCAN": 2.9, "LAK": 2.9, "HSE06": 2.7}, {"member": "cell 1, site 76", "r²SCAN": 1.3, "LAK": 1.2, "HSE06": 1.1}, {"member": "cell 1, site 86", "r²SCAN": 65.1, "LAK": 68.8, "HSE06": 69.9}, {"member": "cell 2, site 108", "r²SCAN": 1.8, "LAK": 1.4, "HSE06": 1.6}, {"member": "cell 2, site 142", "r²SCAN": 0.4, "LAK": 0.4, "HSE06": 0.4}, {"member": "cell 2, site 72", "r²SCAN": 21.2, "LAK": 20.7, "HSE06": 22.5}, {"member": "cell 2, site 83", "note": "Its form lies over another that a wider search found at its site.", "r²SCAN": 67.8, "LAK": 69.6, "HSE06": 70.5}, {"member": "cell 2, site 83, from a later search", "r²SCAN": 73.4, "LAK": 75.7, "HSE06": 76.1}, {"member": "cell 3, site 119", "note": "Its form relaxes to another structure in HSE06.", "r²SCAN": 69.2, "LAK": 70.8, "HSE06": 72.1}, {"member": "cell 3, site 146", "note": "Its form is a separate and much higher structure. Its form relaxes to another structure in HSE06.", "r²SCAN": 18.3, "LAK": 18.0, "HSE06": 20.3}, {"member": "cell 3, site 84", "note": "Its form lies over another that a wider search found at its site. Its form relaxes to another structure in HSE06.", "r²SCAN": 43.5, "LAK": 43.8, "HSE06": 45.1}, {"member": "cell 3, site 84, from a later search", "r²SCAN": 77.0, "LAK": 79.3, "HSE06": 80.2}, {"member": "cell 3, site 90", "r²SCAN": 1.6, "LAK": 1.5, "HSE06": 1.4}, {"member": "cell 4, site 130", "r²SCAN": 80.8, "LAK": 83.9, "HSE06": 84.4}, {"member": "cell 4, site 141", "note": "Its form lies over another that a wider search found at its site.", "r²SCAN": 40.2, "LAK": 41.6, "HSE06": 42.0}, {"member": "cell 4, site 141, from a later search", "note": "Its form is shallow in r²SCAN, and may ionise in a larger cell.", "r²SCAN": 7.9, "LAK": 7.3, "HSE06": 7.4}, {"member": "cell 4, site 143", "r²SCAN": 0.2, "LAK": 0.2, "HSE06": 0.2}, {"member": "cell 4, site 96", "r²SCAN": 37.9, "LAK": 38.5, "HSE06": 39.4}, {"member": "cell 5, site 116", "r²SCAN": 67.2, "LAK": 70.3, "HSE06": 69.1}, {"member": "cell 5, site 117", "note": "Its form is shallow in r²SCAN, and may ionise in a larger cell.", "r²SCAN": 4.5, "LAK": 4.1, "HSE06": 4.1}, {"member": "cell 5, site 81", "r²SCAN": 54.8, "LAK": 56.3, "HSE06": 56.8}, {"member": "cell 6, site 100", "r²SCAN": 41.1, "LAK": 42.9, "HSE06": 44.2}, {"member": "cell 6, site 113", "r²SCAN": 54.3, "LAK": 56.5, "HSE06": 57.7}, {"member": "cell 6, site 72", "note": "Its form relaxes to another structure in HSE06.", "r²SCAN": 39.4, "LAK": 40.7, "HSE06": 42.6}, {"member": "cell 6, site 91", "r²SCAN": 0.5, "LAK": 0.6, "HSE06": 0.5}, {"member": "cell 7, site 113", "note": "Its form is shallow in r²SCAN, and may ionise in a larger cell. Its form lies over another that a wider search found at its site.", "r²SCAN": 2.3, "LAK": 2.0, "HSE06": 1.9}, {"member": "cell 7, site 113, from a later search", "note": "Its form is shallow in r²SCAN, and may ionise in a larger cell.", "r²SCAN": 2.5, "LAK": 2.2, "HSE06": 2.1}, {"member": "cell 7, site 124", "r²SCAN": 0.4, "LAK": 0.4, "HSE06": 0.3}, {"member": "cell 7, site 131", "r²SCAN": 79.5, "LAK": 82.2, "HSE06": 83.7}, {"member": "cell 7, site 147", "r²SCAN": 0.4, "LAK": 0.3, "HSE06": 0.4}], "agreement": {"margin": 1.0, "all methods": {"on_each_member's_sign": {"agree": 26, "disagree": 0, "too_close_to_tell": 5}, "on_each_pair's_order": {"agree": 418, "disagree": 0, "too_close_to_tell": 47}}, "LAK against r²SCAN": {"on_each_member's_sign": {"agree": 26, "disagree": 0, "too_close_to_tell": 5}, "on_each_pair's_order": {"agree": 422, "disagree": 0, "too_close_to_tell": 43}, "mean_difference": 0.845, "mean_absolute_difference_as_percent_of_the_mean_size": 3.5, "mean_absolute_difference_in_changes_between_members_as_percent_of_their_mean_size": 4.2}, "HSE06 against r²SCAN": {"on_each_member's_sign": {"agree": 26, "disagree": 0, "too_close_to_tell": 5}, "on_each_pair's_order": {"agree": 423, "disagree": 0, "too_close_to_tell": 42}, "mean_difference": 1.38, "mean_absolute_difference_as_percent_of_the_mean_size": 5.1, "mean_absolute_difference_in_changes_between_members_as_percent_of_their_mean_size": 5.5}}}, {"quantity": "⁶⁷Zn's isotropic coupling at the metal with the most spin at charge +1, in MHz", "methods_and_checks": ["Plane-wave PAW DFT in VASP 6.6.1, with the potentials In_d, Ga_d_GW, Zn, O and H, at 450 eV, in a periodic amorphous cell of about 72 metal atoms, made self-consistent at the one k-point (¼, ¼, ¼). Each run begins with a rough one in PBEsol, which in a charged cell gives a BRMIX warning, as it starts from neutral atoms. Every run is a single point at a structure that r²SCAN relaxed in our DFT code, in a cell that a learned potential had quenched. A defect's structure is a minimum from a search about one site. It needn't be the lowest there, nor its charge the stable one. The cell has one defect for about 100 O, and a uniform background cancels any charge. Its O are matched to the perfect film's by the least movement, which also names any vacant site, and a distance from the defect is from the nearest of that site and its H. r²SCAN and LAK are meta-GGAs, and HSE06 is a screened hybrid. A hyperfine coupling, as ESR or ENDOR sees it, is between the cell's one unpaired electron and a nucleus, with the atoms at rest, scalar relativity and no spin–orbit coupling. It has an isotropic (Fermi contact) part and a dipolar one, and its principal values include both. The core's polarisation is included for O, and left out for the metals. The nuclear g-factors are 5.586 for ¹H, −0.758 for ¹⁷O, 1.231 for ¹¹⁵In, 1.344 for ⁶⁹Ga and 0.350 for ⁶⁷Zn, from PySCF's table. An atom's spin is that within its own sphere, so the atoms' spins add up to less than one, and H's small sphere holds only about 37% of a neutral H atom's. The spread is the share of the atoms over which the spin lies, by the participation ratio of their spins' sizes. The pattern's standard deviation is that in field of all the ESR lines together, resolved splittings included, from the couplings of all the cell's In, Ga and H, taken as those isotopes, over all directions, at a g of 2 and in a much greater field. It isn't one line's width, and where one nucleus gives most of it, ESR may see separate lines. In, Ga and Zn count as bonded to O within 2.65, 2.35 and 2.5 Å, and to H within 2.45, 2.2 and 2.25, and H to O within 1.3. Such a form is almost never the stable one, and many sites have none. Of about 2,100, 99% lay over the mean of the two neighbouring charges in HSE06, and a neutral H atom by 1.7 to 3.2 eV. In eight small radicals in r²SCAN, each element's largest principal values were on average within 3% of those of PySCF with all electrons. In another, whose spin lies in a p orbital of O, r²SCAN's isotropic part there was 50% too large, and HSE06's 4%. At a Zn with spin in its d shell, the core's term that is left out can exceed the isotropic coupling. In six defects' cells in r²SCAN, four k-points moved the largest isotropic coupling by at most 3%, though in three the gap closed, so a larger cell, which wasn't tried, might not hold the electron so. LAK's and HSE06's values are at r²SCAN's structure, and would differ at their own. No second code has repeated a film. Against the largest principal values at ten nuclei, of interstitial Zn in ZnSe, H in CaF₂, muonium in MgO and the radicals ZnH, GaO and InO, HSE06's median miss was 5%, with eight within 30%, which passes our bars of 15% and three quarters. r²SCAN's was 5%, and LAK's 6%. But the only Ga and In among them, in GaO and InO, were 46 and 68% too small in HSE06, 30 and 44% in r²SCAN, and 10 and 12% in LAK. We found no measured coupling of a vacancy, or in a film."], "members": [{"member": "cell 1, site 107, Zn 26 (3 O)", "note": "Its form is shallow in r²SCAN, and may ionise in a larger cell.", "r²SCAN": 140.0, "LAK": 137.0, "HSE06": 150.0}, {"member": "cell 1, site 130, Zn 41 (3 O)", "r²SCAN": 304.0, "LAK": 313.0, "HSE06": 320.0}, {"member": "cell 1, site 76, Zn 45 (3 O)", "r²SCAN": 288.0, "LAK": 284.0, "HSE06": 317.0}, {"member": "cell 2, site 108, Zn 69 (3 O)", "r²SCAN": 298.0, "LAK": 291.0, "HSE06": 319.0}, {"member": "cell 2, site 142, Zn 29 (3 O)", "r²SCAN": 211.0, "LAK": 214.0, "HSE06": 224.0}, {"member": "cell 3, site 90, Zn 45 (3 O)", "r²SCAN": 274.0, "LAK": 281.0, "HSE06": 295.0}, {"member": "cell 4, site 141, from a later search, Zn 67 (2 O)", "note": "Its form is shallow in r²SCAN, and may ionise in a larger cell.", "r²SCAN": 476.0, "LAK": 481.0, "HSE06": 511.0}, {"member": "cell 4, site 143, Zn 33 (2 O)", "r²SCAN": 207.0, "LAK": 210.0, "HSE06": 234.0}, {"member": "cell 5, site 117, Zn 19 (3 O)", "note": "Its form is shallow in r²SCAN, and may ionise in a larger cell.", "r²SCAN": 541.0, "LAK": 556.0, "HSE06": 547.0}, {"member": "cell 6, site 91, Zn 44 (3 O)", "r²SCAN": 323.0, "LAK": 327.0, "HSE06": 336.0}, {"member": "cell 7, site 113, Zn 70 (3 O)", "note": "Its form is shallow in r²SCAN, and may ionise in a larger cell. Its form lies over another that a wider search found at its site.", "r²SCAN": 231.0, "LAK": 241.0, "HSE06": 254.0}, {"member": "cell 7, site 113, from a later search, Zn 70 (3 O)", "note": "Its form is shallow in r²SCAN, and may ionise in a larger cell.", "r²SCAN": 228.0, "LAK": 238.0, "HSE06": 252.0}, {"member": "cell 7, site 124, Zn 36 (3 O)", "r²SCAN": 316.0, "LAK": 318.0, "HSE06": 331.0}, {"member": "cell 7, site 147, Zn 68 (3 O)", "r²SCAN": 137.0, "LAK": 130.0, "HSE06": 153.0}], "agreement": {"margin": 10.0, "all methods": {"on_each_member's_sign": {"agree": 14, "disagree": 0}, "on_each_pair's_order": {"agree": 81, "disagree": 0, "too_close_to_tell": 10}}, "LAK against r²SCAN": {"on_each_member's_sign": {"agree": 14, "disagree": 0}, "on_each_pair's_order": {"agree": 82, "disagree": 0, "too_close_to_tell": 9}, "mean_difference": 3.36, "mean_absolute_difference_as_percent_of_the_mean_size": 2.2, "mean_absolute_difference_in_changes_between_members_as_percent_of_their_mean_size": 6.3}, "HSE06 against r²SCAN": {"on_each_member's_sign": {"agree": 14, "disagree": 0}, "on_each_pair's_order": {"agree": 84, "disagree": 0, "too_close_to_tell": 7}, "mean_difference": 19.2, "mean_absolute_difference_as_percent_of_the_mean_size": 6.8, "mean_absolute_difference_in_changes_between_members_as_percent_of_their_mean_size": 7.5}}}, {"quantity": "⁶⁹Ga's isotropic coupling at the metal with the most spin at charge +1, in MHz", "methods_and_checks": ["Plane-wave PAW DFT in VASP 6.6.1, with the potentials In_d, Ga_d_GW, Zn, O and H, at 450 eV, in a periodic amorphous cell of about 72 metal atoms, made self-consistent at the one k-point (¼, ¼, ¼). Each run begins with a rough one in PBEsol, which in a charged cell gives a BRMIX warning, as it starts from neutral atoms. Every run is a single point at a structure that r²SCAN relaxed in our DFT code, in a cell that a learned potential had quenched. A defect's structure is a minimum from a search about one site. It needn't be the lowest there, nor its charge the stable one. The cell has one defect for about 100 O, and a uniform background cancels any charge. Its O are matched to the perfect film's by the least movement, which also names any vacant site, and a distance from the defect is from the nearest of that site and its H. r²SCAN and LAK are meta-GGAs, and HSE06 is a screened hybrid. A hyperfine coupling, as ESR or ENDOR sees it, is between the cell's one unpaired electron and a nucleus, with the atoms at rest, scalar relativity and no spin–orbit coupling. It has an isotropic (Fermi contact) part and a dipolar one, and its principal values include both. The core's polarisation is included for O, and left out for the metals. The nuclear g-factors are 5.586 for ¹H, −0.758 for ¹⁷O, 1.231 for ¹¹⁵In, 1.344 for ⁶⁹Ga and 0.350 for ⁶⁷Zn, from PySCF's table. An atom's spin is that within its own sphere, so the atoms' spins add up to less than one, and H's small sphere holds only about 37% of a neutral H atom's. The spread is the share of the atoms over which the spin lies, by the participation ratio of their spins' sizes. The pattern's standard deviation is that in field of all the ESR lines together, resolved splittings included, from the couplings of all the cell's In, Ga and H, taken as those isotopes, over all directions, at a g of 2 and in a much greater field. It isn't one line's width, and where one nucleus gives most of it, ESR may see separate lines. In, Ga and Zn count as bonded to O within 2.65, 2.35 and 2.5 Å, and to H within 2.45, 2.2 and 2.25, and H to O within 1.3. Such a form is almost never the stable one, and many sites have none. Of about 2,100, 99% lay over the mean of the two neighbouring charges in HSE06, and a neutral H atom by 1.7 to 3.2 eV. In eight small radicals in r²SCAN, each element's largest principal values were on average within 3% of those of PySCF with all electrons. In another, whose spin lies in a p orbital of O, r²SCAN's isotropic part there was 50% too large, and HSE06's 4%. At a Zn with spin in its d shell, the core's term that is left out can exceed the isotropic coupling. In six defects' cells in r²SCAN, four k-points moved the largest isotropic coupling by at most 3%, though in three the gap closed, so a larger cell, which wasn't tried, might not hold the electron so. LAK's and HSE06's values are at r²SCAN's structure, and would differ at their own. No second code has repeated a film. Against the largest principal values at ten nuclei, of interstitial Zn in ZnSe, H in CaF₂, muonium in MgO and the radicals ZnH, GaO and InO, HSE06's median miss was 5%, with eight within 30%, which passes our bars of 15% and three quarters. r²SCAN's was 5%, and LAK's 6%. But the only Ga and In among them, in GaO and InO, were 46 and 68% too small in HSE06, 30 and 44% in r²SCAN, and 10 and 12% in LAK. We found no measured coupling of a vacancy, or in a film."], "members": [{"member": "cell 1, site 86, Ga 8 (3 O)", "r²SCAN": 1626.0, "LAK": 1719.0, "HSE06": 1747.0}, {"member": "cell 2, site 72, Ga 0 (3 O)", "r²SCAN": 525.0, "LAK": 513.0, "HSE06": 559.0}, {"member": "cell 2, site 83, Ga 3 (3 O)", "note": "Its form lies over another that a wider search found at its site.", "r²SCAN": 1695.0, "LAK": 1739.0, "HSE06": 1762.0}, {"member": "cell 2, site 83, from a later search, Ga 3 (3 O)", "r²SCAN": 1835.0, "LAK": 1892.0, "HSE06": 1903.0}, {"member": "cell 3, site 119, Ga 6 (3 O)", "note": "Its form relaxes to another structure in HSE06.", "r²SCAN": 1730.0, "LAK": 1770.0, "HSE06": 1802.0}, {"member": "cell 3, site 146, Ga 11 (3 O)", "note": "Its form is a separate and much higher structure. Its form relaxes to another structure in HSE06.", "r²SCAN": 454.0, "LAK": 445.0, "HSE06": 503.0}, {"member": "cell 3, site 84, Ga 4 (3 O)", "note": "Its form lies over another that a wider search found at its site. Its form relaxes to another structure in HSE06.", "r²SCAN": 1053.0, "LAK": 1065.0, "HSE06": 1094.0}, {"member": "cell 3, site 84, from a later search, Ga 4 (3 O)", "r²SCAN": 1926.0, "LAK": 1983.0, "HSE06": 2006.0}, {"member": "cell 4, site 130, Ga 6 (3 O)", "r²SCAN": 2019.0, "LAK": 2098.0, "HSE06": 2111.0}, {"member": "cell 4, site 141, Ga 3 (3 O)", "note": "Its form lies over another that a wider search found at its site.", "r²SCAN": 997.0, "LAK": 1033.0, "HSE06": 1043.0}, {"member": "cell 4, site 96, Ga 5 (3 O)", "r²SCAN": 765.0, "LAK": 794.0, "HSE06": 803.0}, {"member": "cell 5, site 116, Ga 1 (3 O)", "r²SCAN": 1680.0, "LAK": 1756.0, "HSE06": 1726.0}, {"member": "cell 5, site 81, Ga 3 (3 O)", "r²SCAN": 1369.0, "LAK": 1407.0, "HSE06": 1418.0}, {"member": "cell 6, site 100, Ga 3 (3 O)", "r²SCAN": 1025.0, "LAK": 1070.0, "HSE06": 1102.0}, {"member": "cell 6, site 113, Ga 0 (3 O)", "r²SCAN": 1357.0, "LAK": 1412.0, "HSE06": 1441.0}, {"member": "cell 6, site 72, Ga 8 (3 O)", "note": "Its form relaxes to another structure in HSE06.", "r²SCAN": 759.0, "LAK": 787.0, "HSE06": 831.0}, {"member": "cell 7, site 131, Ga 6 (3 O)", "r²SCAN": 1988.0, "LAK": 2054.0, "HSE06": 2091.0}], "agreement": {"margin": 10.0, "all methods": {"on_each_member's_sign": {"agree": 17, "disagree": 0}, "on_each_pair's_order": {"agree": 131, "disagree": 3, "too_close_to_tell": 2}}, "LAK against r²SCAN": {"on_each_member's_sign": {"agree": 17, "disagree": 0}, "on_each_pair's_order": {"agree": 132, "disagree": 1, "too_close_to_tell": 3}, "mean_difference": 43.2, "mean_absolute_difference_as_percent_of_the_mean_size": 3.4, "mean_absolute_difference_in_changes_between_members_as_percent_of_their_mean_size": 5.4}, "HSE06 against r²SCAN": {"on_each_member's_sign": {"agree": 17, "disagree": 0}, "on_each_pair's_order": {"agree": 132, "disagree": 2, "too_close_to_tell": 2}, "mean_difference": 67.0, "mean_absolute_difference_as_percent_of_the_mean_size": 5.0, "mean_absolute_difference_in_changes_between_members_as_percent_of_their_mean_size": 4.6}}}]}